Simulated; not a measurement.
{"formula": "BiCuOSe", "space_group": "P4/nmm", "property": "the elastic constants, and the bulk, shear and Young's moduli, in a hybrid", "method": {"name": "small strains in a hybrid, starting from the crystal as relaxed in B3LYP", "program": "dft", "run_in": "B3LYP", "as_run": ["The DFT code strained the relaxed crystal in B3LYP. Its stresses are corrected for a coarse k-mesh by runs of r²SCAN."], "in_general": "The crystal is strained slightly along each independent direction, in the hybrid that relaxed it and its own magnetic order. Each cell's atoms are relaxed on a coarse k-mesh, and r²SCAN's change of stress on a fine one corrects for that, except in a magnetic or correlated insulator, or where a strain nearly closes r²SCAN's gap. The moduli are Hill's means at 0 K. The DFT code relaxes the crystal and each strained cell's atoms, and gives the stresses. Our own scripts combine them and fit the constants.", "caveats": ["Those differ slightly, which adds to the error of any difference between the runs, and can by itself fail a check."]}, "notes": ["The DFT code strained the relaxed crystal in B3LYP. Its stresses are corrected for a coarse k-mesh by runs of r²SCAN."], "caution": "Some of these results are doubtful; see the notes after them.", "structure": {"origin_choice": 2, "cell": {"a": 3.973, "c": 9.286}, "sites": [["Bi", "2c", 0.25, 0.25, 0.3653], ["Cu", "2a", 0.75, 0.25, 0], ["O", "2b", 0.75, 0.25, 0.5], ["Se", "2c", 0.25, 0.25, 0.8252]], "relaxed_in": "B3LYP", "starting_structure": "a calculated one from the Materials Project"}, "values": {"bulk_modulus_in_GPa": 74, "shear_modulus_in_GPa": 18, "Young's_modulus_in_GPa": 51}, "notes_on_the_results": {"notes": ["Elastic constants in GPa (atoms relaxed under strains of about 1%, x along a and y in the plane of a and b): C₁₁ = 139, C₁₂ = 53.4, C₁₃ = 48.0, C₃₃ = 99.4, C₄₄ = 5.7, C₆₆ = 38.0.", "A polycrystal, by Hill's mean: bulk modulus 74.0 GPa, shear modulus 18.4 GPa, Young's modulus 50.9 GPa, Poisson's ratio 0.39. The crystal is so anisotropic that the mean is only a rough guide, since Reuss's and Voigt's bounds put the shear modulus between 11.6 and 25.1 GPa.", "Held at the hybrid's lattice and not its own, and with its atoms relaxed, r²SCAN gives a bulk modulus of 63.3 GPa and a shear modulus of 13.8 GPa."]}, "run_times": {"this_calculation": ["r²SCAN relaxation in a fixed cell for the elastic constants, 5 runs (8 atoms, 2,312 k-points): from 85 s (4 steps) to 4.0 min (8 steps) on 16 vCPUs (AMD EPYC), summing to 11 min.", "B3LYP relaxation in a fixed cell for the elastic constants, 4 runs (8 atoms, 64 k-points): from 20 s (3 steps) to 31 s (4 steps) on 16 vCPUs (AMD EPYC), summing to 1.7 min.", "r²SCAN single point for the elastic constants, 4 runs (8 atoms, 64 k-points): 6 to 7 s each on 4 vCPUs (AMD EPYC), summing to 26 s.", "r²SCAN single point for the elastic constants, 4 runs (8 atoms, 2,312 k-points): 20 to 30 s each on 16 vCPUs (AMD EPYC), summing to 98 s.", "Together these used 3.9 vCPU-hours."]}}